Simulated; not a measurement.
{"formula": "Ba5NbN5", "space_group": "Pbcm", "property": "electric field gradients and quadrupole couplings", "method": {"name": "r²SCAN", "program": "dft", "known_error": "In our tests on 74 crystals, 83 quadrupole couplings of various elements lay typically 10% from the measured ones, and within 25% four times in five, though small ones can be far off."}, "notes": ["The gradients are for atoms at rest. Vzz is the tensor's principal value of largest size. A coupling is the size of eQVzz/h, for the isotope's tabulated quadrupole moment Q (Stone, IAEA, INDC(NDS)-0833, 2021). A site's number counts its element's sites in the structure's order.", "The remaining notes are on the crystal's structure and ground state.", "The gap in r²SCAN is typically 20 to 30% too narrow, by our tests."], "values": {"sites": {"Ba1": {"Vzz_1e21_V_per_m2": 18.8, "asymmetry": 0.61, "isotope": "137Ba", "quadrupole_coupling_size_MHz": 107, "highest_NQR_line_MHz": 56.8}, "Ba2": {"Vzz_1e21_V_per_m2": -6.35, "asymmetry": 0.66, "isotope": "137Ba", "quadrupole_coupling_size_MHz": 36.3, "highest_NQR_line_MHz": 19.4}, "Ba3": {"Vzz_1e21_V_per_m2": 18.5, "asymmetry": 0.75, "isotope": "137Ba", "quadrupole_coupling_size_MHz": 106, "highest_NQR_line_MHz": 57.6}, "Ba4": {"Vzz_1e21_V_per_m2": 11.2, "asymmetry": 0.33, "isotope": "137Ba", "quadrupole_coupling_size_MHz": 64.1, "highest_NQR_line_MHz": 32.6}, "Nb": {"Vzz_1e21_V_per_m2": -5.81, "asymmetry": 0.74, "Vzz_axis": "at 88° to its shortest bond (to N)", "isotope": "93Nb", "quadrupole_coupling_size_MHz": 44.9, "highest_NQR_line_MHz": 7.15}, "N1": {"Vzz_1e21_V_per_m2": -3.23, "asymmetry": 0.28, "isotope": "14N", "quadrupole_coupling_size_MHz": 1.6, "highest_NQR_line_MHz": 1.31}, "N2": {"Vzz_1e21_V_per_m2": 1.52, "asymmetry": 0.78, "isotope": "14N", "quadrupole_coupling_size_MHz": 0.751, "highest_NQR_line_MHz": 0.71}, "N3": {"Vzz_1e21_V_per_m2": -1.33, "asymmetry": 0.11, "isotope": "14N", "quadrupole_coupling_size_MHz": 0.657, "highest_NQR_line_MHz": 0.511}, "N4": {"Vzz_1e21_V_per_m2": -1.83, "asymmetry": 0.43, "isotope": "14N", "quadrupole_coupling_size_MHz": 0.904, "highest_NQR_line_MHz": 0.775}}}, "structure": {"cell": {"a": 6.752, "b": 18.856, "c": 7.676}, "sites": [["Ba", "4c", 0.0381, 0.25, 0], ["Ba", "4d", 0.1914, 0.0793, 0.25], ["Ba", "4d", 0.4943, 0.2342, 0.25], ["Ba", "8e", 0.278, 0.5728, 0.0077], ["Nb", "4d", 0.2846, 0.409, 0.25], ["N", "4d", 0.0216, 0.4553, 0.25], ["N", "4d", 0.1563, 0.6825, 0.25], ["N", "4d", 0.4808, 0.485, 0.25], ["N", "8e", 0.3467, 0.1491, 0.5421]], "relaxed_in": "r²SCAN", "starting_structure": "a guess, made by putting other elements into another crystal's structure, and relaxing or resizing it with learned potentials"}, "ground_state": {"method": "r²SCAN", "program": "dft", "energy_above_hull_meV_per_atom": 2, "magnetic_order": "none"}, "notes_on_the_results": {"notes": ["By Löwdin's projections, Nb's d orbitals hold 3.62 electrons, and dxy + dx²−y² − (dxz + dyz)/2 − dz² is −0.04, with z along the axis of Vzz. These counts move charge from anions to cations, so they compare only between sites with like neighbours, and to about 0.03 electron. A positive imbalance makes Vzz more positive, but uneven p orbitals, which aren't counted, often outweigh it."]}, "run_times": {"this_property": ["r²SCAN single point with electric field gradients (44 atoms, 40 k-points): 17 s on 16 vCPUs (AMD EPYC).", "r²SCAN single point (44 atoms, 40 k-points): 36 s on 16 vCPUs (AMD EPYC).", "Together these used 14 vCPU-minutes."]}}